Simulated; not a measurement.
{"formula": "YbIn3", "space_group": "Pm-3m", "property": "relaxed structure and ground state", "method": {"name": "r²SCAN", "program": "VASP 6.6.1", "in_general": "The crystal is relaxed with density functional theory in VASP, a plane-wave PAW code, using r²SCAN, a meta-GGA functional, with spin. DFT starts from a learned potential's guess (PET-MAD or PET-OMat) where that lies near the starting structure, and from the starting structure too where the guess goes far. A few collinear magnetic orders are tried wherever a moment survives, and the relaxation keeps the starting symmetry unless such an order lowers it. All this is at 0 K, for perfectly ordered crystals, without zero-point energy, spin–orbit coupling, a Hubbard U or long-range dispersion forces. VASP gives the energies, forces and stresses, and our own optimiser moves the atoms and the cell, with the stress corrected for the finite cutoff.", "caveats": ["r²SCAN binds trivalent Yb too weakly, by about 0.6 eV for each Yb atom beyond its usual error, and divalent YbCl₂ by 0.4, in our tests against measurement. It also puts Yb's filled 4f levels too high, which narrows the gap of a compound of divalent Yb or closes it."]}, "notes": ["r²SCAN binds trivalent Yb too weakly, by about 0.6 eV for each Yb atom beyond its usual error, and divalent YbCl₂ by 0.4, in our tests against measurement. It also puts Yb's filled 4f levels too high, which narrows the gap of a compound of divalent Yb or closes it."], "values": {"volume_Å3_per_atom": 24.4, "density_g_per_cm3": 8.81, "formation_energy_eV_per_atom": -0.486, "cohesive_energy_eV_per_atom": 2.8, "band_gap_eV": 0.0, "magnetic_order": "none"}, "structure": {"cell": {"a": 4.604}, "sites": [["Yb", "1a", 0, 0, 0], ["In", "3c", 0, 0.5, 0.5]], "relaxed_in": "r²SCAN", "starting_structure": "a measured one from the Crystallography Open Database", "before_relaxation": {"space_group": "Pm-3m", "cell": {"a": 4.611}, "sites": [["Yb", "1a", 0, 0, 0], ["In", "3c", 0, 0.5, 0.5]]}}, "measured": ["Measured at an unlisted temperature: a = 4.611 Å (Buschow et al., Journal of Chemical Physics 50, 137, 1969; COD 1537967). The relaxed volume is 0.5% smaller."], "notes_on_the_results": {"notes": ["Relaxed YbIn₃: space group Pm-3m, 4 atoms in the primitive cell, 24.40 Å³ per atom, 8.81 g/cm³", "Neighbours: Yb has 12 In at 3.26 Å [cuboctahedron]. In has 4 Yb at 3.26 Å and 8 In at 3.26 Å [cuboctahedron].", "Formation energy: −0.486 eV per atom, from fcc Yb (space group Fm-3m) and tetragonal In (space group I4/mmm).", "Magnetism: no moments survive from a start with parallel spins. The first, coarse run had moments, which died in the relaxation.", "Band gap (r²SCAN): none, so it is a metal. The density of states at the Fermi level, averaged over about 0.1 eV, is 0.39 per eV per atom."]}, "run_times": {"this_calculation": ["VASP, r²SCAN single point (4 atoms, 54 k-points, spin-polarised, light settings): 64 s on 4 vCPUs (AMD EPYC).", "The learned potential PET-OMat, finite-difference Hessian to precondition DFT's relaxation, 3 runs (4 atoms): 7 to 13 s each on 4 vCPUs (Intel Xeon), summing to 31 s.", "VASP, r²SCAN relaxation, 2 runs (4 atoms, 256 k-points, spin-polarised): 16 min (3 steps) and 31 min (10 steps) on 4 vCPUs (AMD EPYC).", "VASP, r²SCAN relaxation (4 atoms, 1,024 k-points, 5 steps): 16 min on 16 vCPUs (Intel Xeon).", "VASP, r²SCAN single point with band energies (4 atoms, 500 k-points, bands at 55 k-points): 3.8 min on 4 vCPUs (AMD EPYC).", "Together these used 7.7 vCPU-hours."]}}